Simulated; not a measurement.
{"formula": "Si3N4", "space_group": "Fd-3m", "property": "point defect", "of": {"defect": "P on N's site"}, "method": {"name": "HSE06 supercell at one k-point, with the atoms held where r²SCAN left them after a search in PBEsol, and corrected for its size", "program": "VASP 6.6.1, with our DFT code for the band gap and the permittivities, and pydefect 0.10.1 for the correction"}, "notes": ["No charge more positive than +4 was calculated, though it may reach one, so a level may be missing. An electron that might trap itself beside it wasn't sought. Only the nearest neighbours are listed, so longer bonds may be left out.", "The remaining notes are on the crystal's structure and ground state.", "The gap in r²SCAN is typically 20 to 30% too narrow, by our tests."], "caution": "Some of these results are doubtful; see the notes after them.", "structure": {"origin_choice": 2, "cell": {"a": 7.73}, "sites": [["Si", "8a", 0.125, 0.125, 0.125], ["Si", "16d", 0.5, 0.5, 0.5], ["N", "32e", 0.2574, 0.2574, 0.2574]], "relaxed_in": "r²SCAN", "starting_structure": "a calculated one from the Open Quantum Materials Database"}, "values": {"host_band_gap_eV": 4.75, "stable_charges": [4, 1, 0, -1, -2], "further_charges_may_be_stable": true, "transition_levels": [{"charges": "+4/+1", "above_valence_band_eV": 1.19, "below_conduction_band_eV": 3.56}, {"charges": "+1/0", "above_valence_band_eV": 1.59, "below_conduction_band_eV": 3.17}, {"charges": "0/-1", "above_valence_band_eV": 4.44, "below_conduction_band_eV": 0.31}, {"charges": "-1/-2", "above_valence_band_eV": 4.49, "below_conduction_band_eV": 0.26}]}, "ground_state": {"method": "r²SCAN", "program": "our DFT code", "energy_above_hull_meV_per_atom": 161, "magnetic_order": "none"}, "notes_on_the_results": {"notes": ["Charges from +4 to −2 were calculated, in a supercell of 84 atoms whose images lie 9.5 Å apart. There, at one mean-value k-point, away from Γ, VASP relaxed 24 defect structures with PBEsol, and then, with r²SCAN, the best at each charge that the defect held. A relaxation stops, often at its first step in the second functional, once it is predicted to gain under 4 meV more in the first or 8 meV in the second, and that gain is counted. One that runs out of steps may have up to 50 meV left. The size correction (after Kumagai and Oba) uses a static permittivity of 12.0.", "VASP then ran HSE06 on eight of the defect's structures and on the perfect cell, with the atoms held. Those are the states that were stable in r²SCAN or might become so, and the hybrid hasn't tested any other charge. The valence-band top is the perfect cell's highest level, moved by r²SCAN's step from its k-point to the true top, and the gap of 4.8 eV is HSE06's by our DFT code.", "As the Fermi level rises through the gap, the defect's charge goes from +4 to +1, then 0, then −1, then −2. (+4/+1) lies 1.19 eV above the valence-band top and 3.56 eV below the conduction-band bottom. It takes more than one electron at once (negative U), and there the charge +3 lies 0.17 eV higher and +2 lies 0.18 eV higher. (+1/0) lies 1.59 eV above the valence-band top and 3.17 eV below the conduction-band bottom. (0/−1) lies 4.44 eV above the valence-band top and 0.31 eV below the conduction-band bottom. (−1/−2) lies 4.49 eV above the valence-band top and 0.26 eV below the conduction-band bottom.", "Counting from the valence-band top, the study from r²SCAN's energies, in the same gap, has (+4/+2) at 1.22 eV; (+2/+1) at 1.23 eV; (+1/0) at 1.78 eV; (0/−1) at 4.49 eV; (−1/−2) at 4.69 eV.", "At a charge of 0, it has 4 Si at 2.02 to 2.07 Å, where N had 4 Si at 1.77 to 1.88 Å. At a charge of −1, with one unpaired electron, it has 4 Si at 2.10 to 2.13 Å, where N had 4 Si at 1.77 to 1.88 Å. At a charge of +1, with one unpaired electron and 39% of the atoms' spin on one P, it has 4 Si at 2.04 to 2.16 Å, where N had 4 Si at 1.77 to 1.88 Å. At a charge of −2, it has 4 Si at 2.12 to 2.19 Å, where N had 4 Si at 1.77 to 1.88 Å, and lies 0.3 Å off the site. At a charge of +4, it has 2 N at 1.78 Å and 1 Si at 2.09 Å, where N had 4 Si at 1.77 to 1.88 Å (of which 3 Si are now 2.22 to 3.01 Å away), and lies 1.0 Å off the site.", "That near the conduction-band bottom, and at so high a charge, (−1/−2) may not lie in the gap at all, given the error of the correction for the cell's size.", "In r²SCAN another spin lay about as low at a charge of +2. The hybrid wasn't run with that spin, so such a charge may be more stable than it seems here.", "The charge −1 is stable by only 0.02 eV, which is within this method's error, so it may not be stable at all. HSE06 often makes so wide a gap too narrow, by a few tenths of an eV or, in the widest, by over 2 eV, so levels may lie further from one edge or both than is given, and one just inside the true gap may be missed.", "The remaining notes are on the crystal's structure and ground state.", "The crystal lies 161 meV per atom above another structure of this formula, a measured one (COD 2102550) in space group P6_3/m."], "on_the_method": {"known_error": "This sort of defect wasn't checked systematically, but donors' levels deeper than 0.1 eV were 0.3 eV from measured ones on average, and anion vacancies' 0.5 eV."}}, "run_times": {"this_property": ["Our DFT code, r²SCAN single point (14 atoms, 5×5×5 k-mesh): 6 s on 4 vCPUs (AMD EPYC).", "Our DFT code, HSE06 single point with band energies (14 atoms, 4×4×4 k-mesh, bands at 1 k-point): 15 s on 16 vCPUs (AMD EPYC).", "Our DFT code, r²SCAN single point with band energies (14 atoms, 6×6×6 k-mesh, bands at 4 k-points): 5 s on 4 vCPUs (AMD EPYC).", "Our DFT code, r²SCAN DFPT Γ-point phonons, permittivity and Born charges with their ground state (14 atoms, 5×5×5 k-mesh, further k-points of its own for the field's response): 12 s on 16 vCPUs (AMD EPYC).", "pydefect, finite-size charge corrections, 40 runs: 2 to 3 s each on 4 vCPUs, summing to 86 s.", "Its runs, timed or not, include those on the perfect crystal, and the semilocal search for the defect's structures."]}}